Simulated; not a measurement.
{"formula": "BiVSbO6", "space_group": "C2/c", "property": "surface energy and band edges", "of": {"face": "(0 1 0)", "termination": "Sb (out of VSb), with half a plane of O at 0.19 Å, half a plane of O at 1.38 Å, V (out of VSb) at 1.59 Å and Bi2O4 at 3.07 Å beneath it as cut"}, "method": {"name": "r²SCAN+U (U = 1 eV on V) on a slab", "program": "dft"}, "notes": ["The cut isn't flat, but goes round some atoms.", "The cut breaks 7.9 Bi–O (2.36 Å) and 7.9 Sb–O (1.99 Å) bonds per nm², for the two new faces together.", "In the slab, the orbitals that have a U started from the crystal's own filling. The free atoms were slightly shaken. The outer ions' other fillings weren't searched, and one may lie lower.", "The slab is bare and stoichiometric. A learned potential (PET-OMat) chose its cut and starting positions, from which r²SCAN+U relaxed it.", "The values leave out spin–orbit coupling.", "The remaining notes are on the crystal's structure and ground state.", "r²SCAN+U can choose the wrong magnetic order, or give one to a crystal that really has none.", "A U can give moments to a compound with one d electron that really has none, as it does the metal SrVO₃, and VO₂, whose ions really pair.", "With a U, an order of the d orbitals can distort a crystal far more than it really does."], "caution": "Some of these results are doubtful; see the notes after them.", "structure": {"cell": {"a": 5.138, "b": 9.124, "c": 9.908, "beta": 91}, "sites": [["Bi", "4a", 0, 0, 0], ["V", "4e", 0, 0.3384, 0.25], ["Sb", "4e", 0, 0.664, 0.25], ["O", "8f", 0.1268, 0.496, 0.1409], ["O", "8f", 0.1817, 0.1845, 0.1403], ["O", "8f", 0.1931, 0.1852, 0.6437]], "relaxed_in": "r²SCAN+U (U = 1 eV on V)", "starting_structure": "a calculated one from the Alexandria database", "slab": {"atoms": 72, "thickness_A": 18.2, "surface_cell": {"a": 5.14, "b": 9.91, "gamma": 91.0}}}, "values": {"surface_energy_J_per_m2": null, "ionisation_energy_eV": null, "electron_affinity_eV": null}, "ground_state": {"method": "r²SCAN+U", "program": "dft", "energy_above_hull_meV_per_atom": 49, "magnetic_order": "ferromagnetic", "kind_of_order_is_decided_in_this_method": false}, "notes_on_the_results": {"notes": ["The slab, or the cell that it's set against, may not have kept the crystal's state of spins and orbitals. So its figures are unreliable, and none is given as a value.", "The remaining notes are on the crystal's structure and ground state.", "The crystal's relaxation began in space group P-31c with 18 atoms in the primitive cell, and didn't keep that symmetry.", "The magnetic order is undecided, since the lowest states are too close to rank with confidence."], "on_the_method": {"known_error": "None applies, since it gives no value."}}, "run_times": {"this_property": ["The learned potential PET-OMat, first guess at the structure, which DFT may not use (36 atoms): 9 s on 4 vCPUs (AMD EPYC).", "The learned potential PET-OMat, screening and relaxations of candidate slabs, 5 runs: from 10 s (at most 96 atoms) to 12 min (at most 200 atoms, 11 faces) on 16 vCPUs, summing to 20 min.", "r²SCAN+U relaxation in a fixed cell, 7 runs (spin-polarised): from 2.9 min (36 atoms, 72 k-points, 6 steps) to 15 min (108 atoms, 9 k-points, cell with vacuum, 11 steps) on 16 vCPUs (AMD EPYC), summing to 52 min.", "r²SCAN+U relaxation in a fixed cell (180 atoms, 9 k-points, spin-polarised, cell with vacuum, 8 steps): 16 min on 32 vCPUs (AMD EPYC).", "r²SCAN+U single point, 11 runs (spin-polarised): from 33 s (36 atoms, 72 k-points) to 24 min (180 atoms, 9 k-points, cell with vacuum) on 16 vCPUs (AMD EPYC), summing to 51 min.", "r²SCAN+U single point (180 atoms, 36 k-points, spin-polarised, cell with vacuum): 45 min on 32 vCPUs (AMD EPYC).", "r²SCAN+U single point with band energies, 2 runs (spin-polarised): 10 s (18 atoms, 108 k-points, bands at 1 k-point) and 17 min (180 atoms, 9 k-points, bands at 14 k-points, cell with vacuum) on 16 vCPUs (AMD EPYC).", "r²SCAN+U single point with band energies (18 atoms, 32 k-points, bands at 1 k-point, spin-polarised): 13 s on 4 vCPUs (AMD EPYC).", "HSE06 single point with band energies (18 atoms, 32 k-points, bands at 1 k-point, spin-polarised): 67 s on 16 vCPUs (AMD EPYC).", "HSE06 single point (108 atoms, 4 k-points, spin-polarised, cell with vacuum): 4.2 h on 32 vCPUs (Intel Xeon).", "Together these used 204 vCPU-hours.", "These runs were for 4 cuts of its faces together."]}}